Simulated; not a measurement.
{"formula": "FeAsP", "space_group": "Pmn2_1", "property": "lattice thermal conductivity", "of": {"temperature_K": 300}, "method": {"name": "the phonons' Boltzmann equation with three-phonon, four-phonon and isotope scattering, and wave-like tunnelling between branches, on forces from r²SCAN", "program": "The DFT code, phono3py 4.13 and FourPhonon 1.3, with our own scripts for the force constants", "known_error": "In our test of r²SCAN near 300 K on 44 crystals that are bonded in three dimensions, it lay typically 13% above single crystals' measured values and 50% above polycrystals', and one in ten was off by a factor of 2."}, "notes": ["As and P are ordered here on sites with like surroundings, over which a real sample may mix them at random. The conductivity is the ordered model's. Scattering by disorder is left out, so the disordered alloy's may be several times lower, above all where it mixes unlike masses.", "The conductivity is a mean over directions, for the perfect lattice as it is at 0 K, whether or not that survives to this temperature.", "The force constants were fitted to the forces in 244 randomly displaced supercells, with Born charges found by perturbation theory with r²SCAN.", "The strongest bonds set the cubic forces' share, which says little of a loosely held atom.", "The carriers' medians are weighted by the heat that each mode carries, and that of the free path needn't be the product of the other two. These medians follow whichever modes still carry the heat, so more scattering can raise them.", "Branches are counted from the lowest at each wavevector.", "The phonons' mesh has 2,079 wavevectors, and a listed mode's share of the heat is that of all its equivalent wavevectors together. The modes nearest Γ also stand for the longer waves that the mesh misses, so their shares, and those of the lowest frequencies, depend on the mesh.", "The grains' walls are taken to scatter every phonon. The values by axis within one grain include tunnelling.", "Wavevectors q are in the reciprocal axes of the conventional cell.", "The remaining notes are on the crystal's structure and ground state.", "r²SCAN puts the magnetic metals Cr, Fe and Co too low in energy beside many of their compounds, so one that has been made can seem unstable, most of all where that element is among its competing phases."], "caution": "The crystal's structure or ground state is in some doubt; see the notes after the results.", "values": {"conductivity_W_per_m_K": 37, "conductivity_by_axis_W_per_m_K": {"a": 46, "b": 29, "c": 37}, "isotopically_pure_conductivity_W_per_m_K": 38, "conductivity_in_100_nm_grains_W_per_m_K": 22, "conductivity_by_axis_within_one_100_nm_grain_W_per_m_K": {"a": 29, "b": 16, "c": 20}, "frequency_below_which_heat_is_carried_in_100_nm_grains_cm-1": {"50%": 162, "90%": 300}, "percent_of_heat_by_the_lowest_three_branches_in_100_nm_grains": 54, "lattice_thermal_diffusivity_mm2_per_s": 15, "isochoric_heat_capacity_MJ_per_m3_K": 2.57, "heat_carriers": {"median_free_path_nm": 59, "median_speed_km_per_s": 3.5, "median_lifetime_ps": 17, "percent_of_heat_capacity_that_carries_half_the_heat": 3.3}, "frequency_below_which_heat_is_carried_cm-1": {"50%": 130, "90%": 267}, "percent_of_heat_by_frequency_cm-1": {"0 to 50": 14, "50 to 100": 22, "100 to 150": 24, "150 to 200": 16, "200 to 250": 11, "250 to 300": 8, "300 to 350": 4, "over 350": 3}, "percent_of_heat_by_branch": {"1": 25, "2": 20, "3": 23, "4": 8, "5": 2, "6": 3, "7 to 18": 20}, "modes_that_carry_the_most_heat": [{"branch": 3, "at": "q = (0, 0, 1/11)", "equivalent_wavevectors": 2, "frequency_cm-1": 45, "speed_km_per_s": 7.5, "lifetime_ps": 140, "percent_of_heat": 1.9}, {"branch": 1, "at": "q = (1/21, 0, 0)", "equivalent_wavevectors": 2, "frequency_cm-1": 22, "speed_km_per_s": 3.8, "lifetime_ps": 430, "percent_of_heat": 1.5}, {"branch": 1, "at": "q = (0, 1/9, 0)", "equivalent_wavevectors": 2, "frequency_cm-1": 25, "speed_km_per_s": 3.9, "lifetime_ps": 340, "percent_of_heat": 1.4}, {"branch": 3, "at": "q = (1/21, 1/9, 1/11)", "equivalent_wavevectors": 8, "frequency_cm-1": 78, "speed_km_per_s": 7.3, "lifetime_ps": 29, "percent_of_heat": 1.2}, {"branch": 1, "at": "q = (1/21, 0, 1/11)", "equivalent_wavevectors": 4, "frequency_cm-1": 34, "speed_km_per_s": 4.1, "lifetime_ps": 160, "percent_of_heat": 1.1}, {"branch": 1, "at": "q = (1/21, 1/9, 1/11)", "equivalent_wavevectors": 8, "frequency_cm-1": 44, "speed_km_per_s": 4.1, "lifetime_ps": 83, "percent_of_heat": 1.1}, {"branch": 3, "at": "q = (1/21, 0, 0)", "equivalent_wavevectors": 2, "frequency_cm-1": 38, "speed_km_per_s": 6.6, "lifetime_ps": 100, "percent_of_heat": 1.0}, {"branch": 3, "at": "q = (1/21, 1/9, 0)", "equivalent_wavevectors": 4, "frequency_cm-1": 58, "speed_km_per_s": 7.0, "lifetime_ps": 48, "percent_of_heat": 1.0}], "heat_capacity_weighted_anharmonic_linewidth_percent_of_frequency": 0.27, "cubic_forces_at_classical_thermal_displacements_percent_of_harmonic": 11, "four_phonon_percent_of_heat_carrying_phonons_scattering": 4, "tunnelling_percent_of_conductivity": 0}, "structure": {"cell": {"a": 2.796, "b": 5.808, "c": 5.088}, "sites": [["Fe", "2a", 0, 0.2355, 0], ["As", "2a", 0, 0.6192, 0.1627], ["P", "2a", 0, 0.8879, 0.8124]], "relaxed_in": "r²SCAN", "starting_structure": "a calculated one from the Open Quantum Materials Database"}, "ground_state": {"method": "r²SCAN", "program": "dft", "energy_above_hull_meV_per_atom": 31, "magnetic_order": "none"}, "notes_on_the_results": {"notes": ["The conductivity would be 6% higher without four-phonon scattering, and 6% lower in the relaxation-time approximation.", "Our own correction for the longest sound waves, which phono3py's mesh samples poorly, gives 7% of the conductivity.", "By the fitted force constants, the lowest optical mode at Γ is 142 cm⁻¹, moving the atoms mostly along a, with 97% of its kinetic energy on As; and the lowest mode of the waves that double the cell, at q = (0, 1/2, 0), is 97 cm⁻¹, moving the atoms mostly along a, with 81% of its kinetic energy on As and 16% on Fe. A mode can be low because its atoms are heavy, so these shares needn't show which atom is held most loosely.", "A separate calculation of its harmonic spectrum, by frozen waves, found no imaginary mode at its own wavevectors.", "The remaining notes are on the crystal's structure and ground state.", "In r²SCAN, a gap as narrow as this crystal's is often half the real one, or less."]}, "run_times": {"this_property": ["Drawing of randomly displaced supercells: 2 s on 4 vCPUs (AMD EPYC).", "r²SCAN single point, 242 runs: from 7 s (18 atoms, 80 k-points) to 45 s (30 atoms, 72 k-points) on 16 vCPUs, summing to 64 min.", "r²SCAN single point, 6 runs (18 atoms, 60 k-points): 16 to 23 s each on 4 vCPUs (AMD EPYC), summing to 2.0 min.", "r²SCAN DFPT permittivity and Born charges with their ground state (6 atoms, 480 k-points, further k-points of its own for the field's response): 22 s on 16 vCPUs (AMD EPYC).", "phono3py and FourPhonon, phonon Boltzmann transport with three-phonon scattering and randomly sampled four-phonon processes, after a fit of force constants to given forces (6 atoms, 2,079 three-phonon q-points): 4.0 min on 16 vCPUs (Intel Xeon).", "Together these used 18 vCPU-hours."]}}